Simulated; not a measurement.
{"formula": "ZnTiO3", "space_group": "R-3c", "property": "band gap", "method": {"name": "HSE06, without phonons or spin–orbit coupling, but for the values that name the coupling", "program": "dft"}, "notes": ["HSE06's band edges were sought on its k-mesh, at points where the ground state's bands lie at or near their edges, and where its own levels pointed to a narrower gap. So a place that symmetry doesn't fix is usually taken from those bands, and is only rough.", "Coordinates of k are in the reciprocal axes of the conventional cell."], "values": {"band_gap_eV": 4.01, "gap_type": "indirect", "valence_top_at": "near k = (0.01, 0.03, 0.48)", "conduction_bottom_at": "zone-boundary point k = (0, 0.5, 1)", "least_direct_gap_eV": 4.07, "least_direct_gap_at": "Γ", "band_gap_with_spin_orbit_eV": 4.01}, "measured": ["Measured on ZnTiO3 (R-3): band gap 3.1 eV.", "Measured on ZnTiO3 (R-3): band gap 3.06 eV."], "structure": {"cell": {"a": 5.123, "c": 13.504}, "sites": [["Zn", "6a", 0, 0, 0.25], ["Ti", "6b", 0, 0, 0], ["O", "18e", 0.376, 0, 0.25]], "relaxed_in": "r²SCAN", "starting_structure": "a guess, made by putting other elements into a known structure and scaling its cell"}, "ground_state": {"method": "r²SCAN", "program": "dft", "energy_above_hull_meV_per_atom": 67, "band_gap_eV": 2.77, "magnetic_order": "none"}, "notes_on_the_results": {"notes": ["Spin–orbit coupling doesn't change the gap in r²SCAN on this structure, and so is taken not to change HSE06's.", "The remaining notes are on the crystal's structure and ground state.", "Another structure of this formula, one from the Materials Project in space group R-3, lies 58 meV per atom below the crystal."], "on_the_method": {"known_error": "In our tests on 35 oxides of early transition metals to which it gave over 4 eV, HSE06's gap was always wider than the measured one, mostly an edge of absorption, by 1.0 eV on average."}}, "run_times": {"this_property": ["HSE06 single point with band energies (10 atoms, 108 k-points, bands at 4 k-points): 21 s on 16 vCPUs (AMD EPYC).", "r²SCAN+SOC single point with band energies (10 atoms, 108 k-points, with a search for the band edges over many further k-points): 9 s on 16 vCPUs (AMD EPYC).", "Together these used 8.0 vCPU-minutes.", "Of these, the runs added for a study of the band edges with spin–orbit coupling (methods run: r²SCAN+SOC) used 2.4 vCPU-minutes.", "A calculation may also rest on runs that weren't added for it."]}}